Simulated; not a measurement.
{"formula": "Ti4Mo2Si5", "space_group": "Ibam", "property": "Bader charges", "method": {"name": "r²SCAN, with Bader's analysis of the density", "program": "our DFT code", "known_error": "In our tests on over 100 crystals, our DFT code's and VASP's mean charges of an element differed by 0.01 e in the median, and by about 0.3 e at most, in perchlorates, where our DFT code's match a calculation with all the electrons."}, "notes": ["Sites are numbered by element in the order of the structure's list, and are given only where an element's atoms differ by 0.05 e or more.", "A Bader charge is not an oxidation state: in a salt it's usually smaller, and in an alloy it also counts how the atoms share the space.", "Our own script averages the atoms' charges, and gives any maximum of the density on a bond between two like atoms of a non-metal or metalloid to those atoms.", "Electrons between the atoms, as in an electride, count as an atom's unless the density has a maximum there."], "values": {"mean_charges_e": {"Ti": 1.22, "Mo": 0.03, "Si": -0.99}, "charges_of_unlike_sites_e": {"Ti1": 1.1, "Ti2": 1.33, "Si1": -0.71, "Si2": -0.69, "Si3": -1.42}, "mean_basin_volumes_Å3": {"Ti": 10.3, "Mo": 16.2, "Si": 17.2}}, "structure": {"cell": {"a": 7.726, "b": 16.459, "c": 5.018}, "sites": [["Ti", "8g", 0, 0.3105, 0.25], ["Ti", "8j", 0.1175, 0.1436, 0], ["Mo", "8j", 0.2468, 0.4354, 0], ["Si", "4a", 0, 0, 0.25], ["Si", "8j", 0.0876, 0.5628, 0], ["Si", "8j", 0.2026, 0.7864, 0]], "relaxed_in": "r²SCAN", "starting_structure": "a calculated one from the Open Quantum Materials Database"}, "ground_state": {"method": "r²SCAN", "program": "our DFT code", "energy_above_hull_meV_per_atom": 2, "magnetic_order": "none"}, "run_times": {"this_property": ["Our DFT code, r²SCAN single point with Bader charges (22 atoms, 320 k-points): 25 s on 16 vCPUs (AMD EPYC)."]}}